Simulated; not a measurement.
{"formula": "Ca3Si8P14", "space_group": "P2_1/c", "property": "surface energy and band edges", "of": {"face": "(0 1 0)", "termination": "half a plane of Ca, with SiP at 0.64 Å beneath it as cut"}, "method": {"name": "r²SCAN on a slab", "program": "dft"}, "notes": ["The cut leaves half of one plane on each side, and a face that ends in a whole plane can have very different values.", "The cut breaks 7.9 Ca–P (2.93 to 3.20 Å), 2.6 P–P (2.19 Å) and 2.6 Si–P (2.25 Å) bonds per nm², for the two new faces together.", "The slab is bare and stoichiometric. A learned potential (PET-OMat) chose its cut and starting positions, from which r²SCAN relaxed it.", "The remaining notes are on the crystal's structure and ground state.", "The gap in r²SCAN is typically 20 to 30% too narrow, by our tests."], "caution": "Some of these results are doubtful; see the notes after them.", "values": {"surface_energy_J_per_m2": null, "ionisation_energy_eV": null, "electron_affinity_eV": null}, "structure": {"cell": {"a": 12.176, "b": 13.566, "c": 6.248, "beta": 90.85}, "sites": [["Ca", "2a", 0, 0, 0], ["Ca", "4e", 0.3322, 0.1542, 0.8254], ["Si", "4e", 0.0834, 0.1872, 0.4632], ["Si", "4e", 0.111, 0.6859, 0.0417], ["Si", "4e", 0.3476, 0.5467, 0.8833], ["Si", "4e", 0.3499, 0.6879, 0.3829], ["P", "4e", 0.141, 0.0537, 0.6422], ["P", "4e", 0.1458, 0.1786, 0.129], ["P", "4e", 0.1628, 0.5471, 0.8732], ["P", "4e", 0.167, 0.6736, 0.3871], ["P", "4e", 0.4088, 0.1031, 0.2876], ["P", "4e", 0.4174, 0.5535, 0.2241], ["P", "4e", 0.4244, 0.6795, 0.7165]], "relaxed_in": "r²SCAN", "starting_structure": "a calculated one from the Materials Project", "slab": {"atoms": 100, "thickness_A": 13.6, "surface_cell": {"a": 12.18, "b": 12.5, "gamma": 89.1}}}, "ground_state": {"method": "r²SCAN", "program": "dft", "energy_above_hull_meV_per_atom": 0, "magnetic_order": "none"}, "notes_on_the_results": {"notes": ["More than 3.5 Å below the face, neighbouring atoms move 0.5 Å against each other as the slab relaxes, so it may no longer be a piece of this crystal. So its figures are unreliable, and none is given as a value."], "on_the_method": {"known_error": "None applies, since it gives no value."}}, "run_times": {"this_property": ["The learned potential PET-OMat, first guess at the structure, which DFT may not use (50 atoms): 12 s on 4 vCPUs (AMD EPYC).", "The learned potential PET-OMat, screening and relaxations of candidate slabs, 4 runs: from 91 s (at most 128 atoms, 1 face) to 8.2 min (at most 128 atoms, 11 faces) on 16 vCPUs, summing to 18 min.", "r²SCAN relaxation in a fixed cell (50 atoms, 6 k-points, cell with vacuum, 6 steps): 61 s on 4 vCPUs (Intel Xeon 6975P-C).", "r²SCAN single point, 2 runs (50 atoms): 29 s (16 k-points) and 4.0 min (8 k-points, cell with vacuum) on 4 vCPUs.", "r²SCAN relaxation in a fixed cell, 8 runs (cell with vacuum): from 30 s (50 atoms, 6 k-points, 9 steps) to 6.0 min (150 atoms, 12 k-points, 7 steps) on 16 vCPUs (AMD EPYC), summing to 19 min.", "r²SCAN single point, 19 runs: from 13 s (50 atoms, 16 k-points) to 7.4 min (150 atoms, 27 k-points, cell with vacuum) on 16 vCPUs (AMD EPYC), summing to 37 min.", "r²SCAN single point with band energies, 4 runs: from 10 s (50 atoms, 8 k-points, bands at 1 k-point) to 9.0 min (150 atoms, 27 k-points, bands at 11 k-points, cell with vacuum) on 16 vCPUs (AMD EPYC), summing to 11 min.", "HSE06 single point with band energies (50 atoms, 6 k-points, bands at 4 k-points): 34 s on 32 vCPUs (AMD EPYC).", "HSE06 single point, 3 runs (cell with vacuum): from 1.9 min (50 atoms, 6 k-points) to 18 min (100 atoms, 8 k-points) on 16 vCPUs (AMD EPYC), summing to 23 min.", "Together these used 30 vCPU-hours.", "These runs were for 4 cuts of its faces together."]}}